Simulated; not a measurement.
{"formula": "Ir3Cu2", "space_group": "R-3m", "property": "Mössbauer parameters", "of": {"nucleus": "193Ir"}, "method": {"name": "r²SCAN", "program": "dft", "known_error": "These runs use the DFT code's usual PAW data, as the ground state did."}, "notes": ["The hyperfine field rests on the calculated magnetic order, leaves out its orbital and dipolar parts, which can be as large, and isn't given as a value. It has hardly been tested at this nucleus, and may be several times off.", "Spin–orbit coupling is left out, which can move the gradients at and beside Ir. In our tests it moved some heavy elements' by next to nothing, and Bi's in Bi₂Se₃ by over half.", "The gradients are those of the magnetic state, whose order, uneven filling of the orbitals or slight distortion can give a site a gradient or an asymmetry that the structure's symmetry forbids.", "The line was fitted to shifts from −2.26 to +0.26 mm/s, so one outside that range may be further off.", "The remaining notes are on the crystal's structure and ground state.", "The magnetic orders were compared without spin–orbit coupling, which is strong on Ir, and can change which is lowest."], "caution": "Some of these results are doubtful; see the notes after them.", "structure": {"cell": {"a": 2.686, "c": 32.04}, "sites": [["Ir", "3a", 0, 0, 0], ["Ir", "6c", 0, 0, 0.2007], ["Cu", "6c", 0, 0, 0.3993]], "relaxed_in": "r²SCAN", "starting_structure": "a calculated one from the Alexandria database"}, "values": {"sites": {"Ir1": {"isomer_shift_mm_per_s": 0.35, "quadrupole_splitting_mm_per_s": 1.16, "Vzz_1e21_V_per_m2": 7.53, "asymmetry": 0, "Vzz_axis": "along c", "contact_hyperfine_field_T": null}, "Ir2": {"isomer_shift_mm_per_s": 0.21, "quadrupole_splitting_mm_per_s": 0.42, "Vzz_1e21_V_per_m2": 2.71, "asymmetry": 0, "Vzz_axis": "along c", "contact_hyperfine_field_T": null}}, "mean_isomer_shift_mm_per_s": 0.26}, "ground_state": {"method": "r²SCAN", "program": "dft", "energy_above_hull_meV_per_atom": 73, "magnetic_order": "antiferromagnetic", "kind_of_order_is_decided_in_this_method": false}, "notes_on_the_results": {"notes": ["The parameters are for atoms at rest. Velocities are for the γ ray of 73 keV. The splitting has the sign of eQVzz, for the ground level's tabulated quadrupole moment Q of +751 mb (Stone, IAEA, INDC(NDS)-0833, 2021). A site's number counts its element's sites in the structure's order.", "At Ir1 the calculation gives a contact hyperfine field of size 7.2 T.", "At Ir2, a coarser mesh of k-points changes the quadrupole splitting by 0.07 mm/s.", "At Ir2 the calculation gives a contact hyperfine field of size 1.5 T.", "By Löwdin's projections in the DFT code, Ir1's d orbitals hold 8.04 electrons, and dxy + dx²−y² − (dxz + dyz)/2 − dz² is −0.29, with z along the axis of Vzz; Ir2's d orbitals hold 7.92 electrons, and dxy + dx²−y² − (dxz + dyz)/2 − dz² is −0.12, with z along the axis of Vzz. These counts move charge from anions to cations, so they compare only between sites with like neighbours, and to about 0.03 electron. A positive imbalance makes Vzz more positive, but uneven p orbitals, which aren't counted, often outweigh it.", "The isomer shift is against Ir metal, from the density at the nucleus by a straight line that is fitted to the measured shifts of 7 sites. So few sites make the known error itself unsure, and five of them are complex ions, which we calculated in salts of our own choice.", "The remaining notes are on the crystal's structure and ground state.", "The magnetic order is undecided, since the lowest states are too close to rank with confidence. DFT often gives a metal weak moments that the real one lacks, so this one's may not be real."]}, "run_times": {"this_property": ["r²SCAN single point with electric field gradients (10 atoms, 3,267 k-points, spin-polarised): 1.9 min on 16 vCPUs (Intel Xeon).", "r²SCAN single point with electric field gradients on a coarser k-mesh as a check (10 atoms, 1,444 k-points, spin-polarised): 80 s on 16 vCPUs (Intel Xeon).", "r²SCAN single point (10 atoms, 784 k-points, spin-polarised): 20 s on 16 vCPUs (Intel Xeon).", "Together these used 57 vCPU-minutes."]}}